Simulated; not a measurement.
{"formula": "Cr2Ru3Ir3", "space_group": "Pm", "property": "Mössbauer parameters", "of": {"nucleus": "193Ir"}, "method": {"name": "r²SCAN", "program": "dft", "known_error": "These runs use the DFT code's usual PAW data, as the ground state did."}, "notes": ["The hyperfine field rests on the calculated magnetic order, leaves out its orbital and dipolar parts, which can be as large, and isn't given as a value. It has hardly been tested at this nucleus, and may be several times off.", "Spin–orbit coupling is left out, which can move the gradients at and beside Ir. In our tests it moved some heavy elements' by next to nothing, and Bi's in Bi₂Se₃ by over half.", "The gradients are those of the magnetic state, whose order, uneven filling of the orbitals or slight distortion can give a site a gradient or an asymmetry that the structure's symmetry forbids.", "The remaining notes are on the crystal's structure and ground state.", "r²SCAN puts the magnetic metals Cr, Fe and Co too low in energy beside many of their compounds, so one that has been made can seem unstable, most of all where that element is among its competing phases.", "The magnetic orders were compared without spin–orbit coupling, which is strong on Ru, and can change which is lowest.", "r²SCAN can give a metal moments that are too large, or that the real one lacks, and can choose the wrong order."], "structure": {"cell": {"a": 5.412, "b": 4.295, "c": 5.41, "beta": 120.13}, "sites": [["Cr", "1a", 0, 0, 0], ["Cr", "1b", 0.3333, 0.5, 0.6655], ["Ru", "1a", 0.0015, 0, 0.5026], ["Ru", "1a", 0.4972, 0, 0.9965], ["Ru", "1b", 0.8355, 0.5, 0.6675], ["Ir", "1a", 0.4995, 0, 0.5017], ["Ir", "1b", 0.3303, 0.5, 0.1619], ["Ir", "1b", 0.8331, 0.5, 0.1633]], "relaxed_in": "r²SCAN", "starting_structure": "a calculated one from the Open Quantum Materials Database"}, "values": {"sites": {"Ir1": {"isomer_shift_mm_per_s": 1.1, "quadrupole_splitting_mm_per_s": 0.43, "Vzz_1e21_V_per_m2": 2.67, "asymmetry": 0.57, "Vzz_axis": "towards a neighbouring Cr", "contact_hyperfine_field_T": null}, "Ir2": {"isomer_shift_mm_per_s": 1.0, "quadrupole_splitting_mm_per_s": -0.38, "Vzz_1e21_V_per_m2": -2.41, "asymmetry": 0.35, "Vzz_axis": "at 54° to its shortest bond (to Cr)", "contact_hyperfine_field_T": null}, "Ir3": {"isomer_shift_mm_per_s": 1.11, "quadrupole_splitting_mm_per_s": -0.5, "Vzz_1e21_V_per_m2": -3.21, "asymmetry": 0.15, "Vzz_axis": "at 54° to its shortest bond (to Cr)", "contact_hyperfine_field_T": null}}, "mean_isomer_shift_mm_per_s": 1.07}, "ground_state": {"method": "r²SCAN", "program": "dft", "energy_above_hull_meV_per_atom": 17, "magnetic_order": "ferrimagnetic"}, "notes_on_the_results": {"notes": ["The parameters are for atoms at rest. Velocities are for the γ ray of 73 keV. The splitting has the sign of eQVzz, for the ground level's tabulated quadrupole moment Q of +751 mb (Stone, IAEA, INDC(NDS)-0833, 2021). A site's number counts its element's sites in the structure's order.", "At Ir1 the calculation gives a contact hyperfine field of −38.6 T, counted as positive along the crystal's net spin moment.", "At Ir2 the calculation gives a contact hyperfine field of −45.0 T, counted as positive along the crystal's net spin moment.", "At Ir3 the calculation gives a contact hyperfine field of −39.0 T, counted as positive along the crystal's net spin moment.", "By Löwdin's projections in the DFT code, Ir1's d orbitals hold 7.86 electrons, and dxy + dx²−y² − (dxz + dyz)/2 − dz² is −0.02, with z along the axis of Vzz; Ir2's d orbitals hold 7.85 electrons, and dxy + dx²−y² − (dxz + dyz)/2 − dz² is +0.01, with z along the axis of Vzz; Ir3's d orbitals hold 7.86 electrons, and dxy + dx²−y² − (dxz + dyz)/2 − dz² is +0.02, with z along the axis of Vzz. These counts move charge from anions to cations, so they compare only between sites with like neighbours, and to about 0.03 electron. A positive imbalance makes Vzz more positive, but uneven p orbitals, which aren't counted, often outweigh it.", "The isomer shift is against Ir metal, from the density at the nucleus by a straight line that is fitted to the measured shifts of 7 sites. So few sites make the known error itself unsure, and five of them are complex ions, which we calculated in salts of our own choice."]}, "run_times": {"this_property": ["r²SCAN single point with electric field gradients (8 atoms, 3,510 k-points, spin-polarised): 2.0 min on 16 vCPUs (Intel Xeon).", "r²SCAN single point with electric field gradients on a coarser k-mesh as a check (8 atoms, 1,728 k-points, spin-polarised): 96 s on 16 vCPUs (Intel Xeon).", "r²SCAN single point (8 atoms, 900 k-points, spin-polarised): 91 s on 16 vCPUs (AMD EPYC).", "Together these used 82 vCPU-minutes."]}}